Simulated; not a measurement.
{"material": "amorphous Sr₀.₈La₀.₂O₀.₈N₀.₂ on monolayer MoS₂", "family": "amorphous insulators on monolayer channels", "design": {"channel": "MoS2", "host": "Sr", "guest": "La", "share": 0.2, "nitrogen": 0.2}, "what": "one periodic stack of amorphous Sr₀.₈La₀.₂O₀.₈N₀.₂ and monolayer MoS₂, with two interfaces", "formula": "La11Mo12Sr44H8N11O48S24", "method": "A stack is periodic, with one perfect trigonal prismatic sheet of 12 formula units between the two faces of a film of the insulator. The film was melted and quenched alone by the learned potential PET-MAD, with every mass set to 25 u, and four hydrogens on each face, which extra anions balance (two H₂O in an oxide). Restraints kept it within 21 Å, the anions apart, and each hydrogen on an anion near its face. That potential, with D3's dispersion, laid the sheet on the film and set the stack's height. Then r²SCAN+rVV10 relaxed its atoms for up to about eight steps at Γ, and r²SCAN at one other k-point lined up the sheet and the film's middle by the potentials at their atoms. The insulator's edges are medians over 6 cells of the glass alone, which PET-MAD quenched and r²SCAN relaxed. They are from PBE0 with 1/ε∞ of exact exchange, in one snapshot of PET-MAD's zero-point and 300 K vibrations. The sheet is cut from the 2H crystal, as r²SCAN+rVV10 relaxes that. Its edges are the free sheet's in HSE06, each moved as spin–orbit coupling moves r²SCAN's. The code is our DFT code, but for the crystal, the spin–orbit shifts and the glass's ε∞, which are VASP's.", "check_against_measurements": {"summary": "This method failed its check, against 20 barriers for holes by photoemission on MoS₂ and WS₂ of one or more layers. A change of insulator was 1.31 eV off (root mean square), where 0.5 was allowed and predicting no change gives 1.28. The values were 1.0 eV off, and the worst, one each of TiO₂ and ZnO, 2.5 eV. Three changes of channel on silica were 0.95 eV off, against 0.57. Six conduction edges by internal photoemission were from 0.4 eV too low to 1.4 eV too high. These figures are from before hydrogen was tethered to the anions in the melt. The channel's gap, which the barrier for electrons subtracts, is unchecked, as are the density, the permittivity and the bonds.", "properties": {}}, "caveats": ["The barriers rest on the dipoles of the film's faces, which the potential and the assumed amount of hydrogen set, and the standard errors leave that out. The potential feels no long-range field, and nothing keeps a film unpolarised. So a stack's barriers are for the film's middle, between faces whose own can differ by 2 eV. An insulator that is grown on a sheet may meet it quite differently, and its screening of the sheet's gap isn't included.", "A stack has a gap if r²SCAN gives it over 0.3 eV at its one k-point. The others are averaged in, and the mean is unsound if they are the majority.", "By our own rule, a cell is partly crystallised if its cations' strongest Bragg peak is over half a perfect crystal's. Glassy ones have 0.15 to 0.4 of it, and some lie between.", "The hybrid's gaps of these glasses can miss those of real films by about 2 eV either way. Silica's is 9.9 eV against a measured 8.9 (Afanas'ev and Stesmans, 2000).", "The quick quench leaves defects in some films, such as molecules of water, or silicon with under four anions."], "caution": "Some of these results are doubtful; see the notes after them.", "this_stack": {"electron_barrier_ev": null, "hole_barrier_ev": null, "r2scan_gap_at_one_k_point_ev": 0.022}, "mean_of_all_stacks": {"electron_barrier_ev": null, "hole_barrier_ev": null, "percent_with_a_gap": 0.0}, "partly_crystallised": false, "strongest_bragg_peak_of_the_cations": 0.261, "closest_pair_across_without_hydrogen": {"atoms": "S–Sr", "angstrom": 2.98}, "hydrogens_on_no_anion": 0, "oxygens_with_two_or_more_hydrogens": 0, "quench_ps": 14.4, "structure_from_learned_potential": {"lattice_angstrom": [[11.0, 0.0, 0.0], [-5.5, 9.526, 0.0], [0.0, 0.0, 27.741]], "sites_fractional": [["Mo", 0.1889, 0.6499, 0.0579], ["S", 0.8541, 0.3132, 0.0008], ["S", 0.8536, 0.3144, 0.1134], ["Mo", 0.3542, 0.981, 0.0581], ["S", 0.023, 0.649, 0.0026], ["S", 0.0204, 0.6466, 0.1144], ["Mo", 0.1874, 0.1478, 0.0582], ["S", 0.8561, 0.8175, 0.0034], ["S", 0.8535, 0.8138, 0.1151], ["Mo", 0.3553, 0.4813, 0.0569], ["S", 0.0204, 0.1461, 0.0017], ["S", 0.0216, 0.1501, 0.1144], ["Mo", 0.5198, 0.8137, 0.058], ["S", 0.1878, 0.4818, 0.0013], ["S", 0.1896, 0.4825, 0.1125], ["Mo", 0.5197, 0.313, 0.0571], ["S", 0.1872, 0.9809, 0.0024], ["S", 0.1892, 0.9822, 0.1147], ["Mo", 0.6877, 0.6489, 0.0576], ["S", 0.3536, 0.3136, 0.0009], ["S", 0.3563, 0.3168, 0.1135], ["Mo", 0.8563, 0.9825, 0.0589], ["S", 0.5213, 0.6484, 0.001], ["S", 0.5199, 0.6469, 0.1136], ["Mo", 0.687, 0.1472, 0.0576], ["S", 0.3549, 0.8155, 0.0016], ["S", 0.3546, 0.8151, 0.1143], ["Mo", 0.8557, 0.4805, 0.0571], ["S", 0.5197, 0.1466, 0.0014], ["S", 0.5204, 0.1486, 0.1139], ["Mo", 0.0223, 0.8157, 0.0592], ["S", 0.6887, 0.4813, 0.001], ["S", 0.6868, 0.48, 0.1121], ["Mo", 0.0199, 0.3132, 0.057], ["S", 0.6893, 0.9792, 0.0029], ["S", 0.6874, 0.9804, 0.114], ["O", 0.1036, 0.3399, 0.6479], ["Sr", 0.689, 0.556, 0.4569], ["O", 0.0169, 0.7969, 0.7663], ["Sr", 0.0456, 0.3702, 0.2108], ["Sr", 0.5494, 0.9679, 0.5912], ["O", 0.5362, 0.63, 0.4943], ["O", 0.4881, 0.2792, 0.87], ["O", 0.5327, 0.3163, 0.4267], ["Sr", 0.634, 0.3762, 0.6034], ["N", 0.8515, 0.6077, 0.6082], ["O", 0.7896, 0.1132, 0.4407], ["La", 0.3403, 0.9356, 0.3705], ["Sr", 0.9489, 0.7462, 0.9093], ["O", 0.1712, 0.2302, 0.5296], ["O", 0.3181, 0.757, 0.8553], ["Sr", 0.9922, 0.8661, 0.4204], ["Sr", 0.7733, 0.2205, 0.527], ["Sr", 0.7322, 0.3171, 0.8901], ["Sr", 0.0352, 0.231, 0.4582], ["N", 0.736, 0.2073, 0.6182], ["N", 0.2018, 0.1602, 0.2236], ["La", 0.7717, 0.3193, 0.4133], ["Sr", 0.9533, 0.5875, 0.5344], ["O", 0.7277, 0.8066, 0.4034], ["O", 0.4274, 0.2419, 0.6759], ["Sr", 0.2085, 0.8456, 0.6259], ["La", 0.5293, 0.492, 0.6946], ["N", 0.5856, 0.3504, 0.2491], ["O", 0.3492, 0.5024, 0.88], ["Sr", 0.383, 0.0057, 0.8632], ["Sr", 0.9165, 0.4504, 0.6568], ["N", 0.8261, 0.1167, 0.7189], ["Sr", 0.2931, 0.8632, 0.4975], ["O", 0.9363, 0.5495, 0.8712], ["O", 0.2428, 0.4283, 0.4291], ["Sr", 0.9171, 0.7521, 0.6826], ["Sr", 0.9063, 0.5217, 0.7804], ["La", 0.7823, 0.0199, 0.3614], ["O", 0.4323, 0.4618, 0.3332], ["O", 0.9927, 0.2624, 0.8683], ["Sr", 0.2171, 0.2502, 0.8591], ["O", 0.9117, 0.461, 0.2428], ["O", 0.7823, 0.5289, 0.3755], ["Sr", 0.1306, 0.5729, 0.4224], ["O", 0.1348, 0.5226, 0.7955], ["Sr", 0.3021, 0.4947, 0.5221], ["O", 0.7255, 0.4366, 0.7095], ["O", 0.5342, 0.0317, 0.5102], ["O", 0.3295, 0.1213, 0.3296], ["O", 0.0336, 0.0971, 0.3766], ["N", 0.2867, 0.3012, 0.7746], ["Sr", 0.5585, 0.8182, 0.8914], ["Sr", 0.6914, 0.6704, 0.3267], ["Sr", 0.7695, 0.9005, 0.2335], ["Sr", 0.3962, 0.0884, 0.2398], ["Sr", 0.458, 0.6225, 0.4025], ["Sr", 0.2378, 0.78, 0.7591], ["O", 0.5801, 0.5317, 0.806], ["Sr", 0.0356, 0.9721, 0.5515], ["Sr", 0.1198, 0.3317, 0.328], ["O", 0.7209, 0.292, 0.8045], ["O", 0.6544, 0.1558, 0.351], ["O", 0.5776, 0.0012, 0.2221], ["Sr", 0.1082, 0.3474, 0.7365], ["Sr", 0.5599, 0.3284, 0.3387], ["Sr", 0.2933, 0.2322, 0.4002], ["Sr", 0.4221, 0.7516, 0.2594], ["Sr", 0.6875, 0.6914, 0.5692], ["O", 0.425, 0.881, 0.665], ["N", 0.1398, 0.9896, 0.8802], ["O", 0.0653, 0.0016, 0.6472], ["O", 0.9137, 0.7637, 0.4987], ["O", 0.9294, 0.1556, 0.2706], ["O", 0.1112, 0.65, 0.6884], ["Sr", 0.2832, 0.5985, 0.6425], ["N", 0.7287, 0.7223, 0.8881], ["N", 0.8884, 0.7551, 0.2709], ["O", 0.4612, 0.5007, 0.6121], ["O", 0.2399, 0.4944, 0.2588], ["Sr", 0.78, 0.7627, 0.7971], ["La", 0.5153, 0.2996, 0.7865], ["O", 0.2711, 0.0106, 0.5622], ["Sr", 0.9944, 0.6128, 0.3178], ["La", 0.5565, 0.5077, 0.897], ["O", 0.3884, 0.0463, 0.774], ["O", 0.3892, 0.5955, 0.7174], ["O", 0.6879, 0.3885, 0.5201], ["Sr", 0.0924, 0.9828, 0.2973], ["O", 0.9618, 0.4092, 0.4782], ["O", 0.975, 0.4025, 0.3645], ["O", 0.2274, 0.6762, 0.5608], ["La", 0.1414, 0.5456, 0.8779], ["Sr", 0.6291, 0.8849, 0.4757], ["O", 0.7012, 0.7194, 0.7067], ["O", 0.1153, 0.7636, 0.3854], ["O", 0.2559, 0.0196, 0.4406], ["Sr", 0.5981, 0.8577, 0.7146], ["Sr", 0.2591, 0.2367, 0.6147], ["O", 0.385, 0.7839, 0.4266], ["La", 0.4119, 0.4262, 0.247], ["Sr", 0.4344, 0.1896, 0.5004], ["La", 0.8952, 0.1178, 0.6421], ["N", 0.6348, 0.0646, 0.8898], ["Sr", 0.2091, 0.0739, 0.7296], ["La", 0.4002, 0.5905, 0.7987], ["O", 0.6323, 0.8549, 0.3081], ["O", 0.5909, 0.6435, 0.2315], ["Sr", 0.6065, 0.1687, 0.7002], ["La", 0.7791, 0.5635, 0.2196], ["Sr", 0.7457, 0.2254, 0.2698], ["O", 0.7557, 0.9394, 0.5701], ["O", 0.5994, 0.832, 0.8009], ["N", 0.2635, 0.8499, 0.2871], ["Sr", 0.7694, 0.1047, 0.8109], ["H", 0.1097, 0.1577, 0.2325], ["H", 0.1863, 0.1328, 0.1881], ["H", 0.1978, 0.79, 0.2594], ["H", 0.5858, 0.0121, 0.1876], ["H", 0.645, 0.0698, 0.9265], ["H", 0.0898, 0.0138, 0.9064], ["H", 0.9408, 0.2075, 0.8959], ["H", 0.0772, 0.9636, 0.8501]]}, "structure_after_r2scan": {"lattice_angstrom": [[11.0, 0.0, 0.0], [-5.5, 9.526, 0.0], [0.0, 0.0, 27.741]], "sites_fractional": [["Mo", 0.1812, 0.6317, 0.0574], ["S", 0.8441, 0.2919, 0.9991], ["S", 0.8432, 0.2925, 0.1152], ["Mo", 0.3437, 0.9629, 0.057], ["S", 0.0166, 0.6328, 0.002], ["S", 0.0149, 0.6313, 0.1144], ["Mo", 0.1812, 0.1275, 0.0573], ["S", 0.844, 0.7966, 0.0031], ["S", 0.8436, 0.7938, 0.1147], ["Mo", 0.3475, 0.4659, 0.0559], ["S", 0.0133, 0.1309, 0.0014], ["S", 0.0143, 0.1327, 0.1136], ["Mo", 0.5087, 0.7919, 0.0571], ["S", 0.1779, 0.4635, 0.0001], ["S", 0.1819, 0.4638, 0.1119], ["Mo", 0.5096, 0.2945, 0.0559], ["S", 0.1779, 0.9621, 0.0006], ["S", 0.1811, 0.9644, 0.1147], ["Mo", 0.6699, 0.6316, 0.0572], ["S", 0.3435, 0.2957, 0.9995], ["S", 0.3475, 0.2987, 0.1124], ["Mo", 0.8472, 0.9629, 0.058], ["S", 0.5097, 0.6314, 0.9991], ["S", 0.5063, 0.6277, 0.1142], ["Mo", 0.6794, 0.1301, 0.0571], ["S", 0.3456, 0.7973, 0.0003], ["S", 0.3459, 0.7975, 0.1139], ["Mo", 0.8547, 0.4585, 0.057], ["S", 0.5125, 0.1289, 0.0003], ["S", 0.5119, 0.1312, 0.1129], ["Mo", 0.016, 0.8003, 0.0588], ["S", 0.6841, 0.4654, 0.0013], ["S", 0.6809, 0.463, 0.1104], ["Mo", 0.0069, 0.2984, 0.057], ["S", 0.6799, 0.9608, 0.0019], ["S", 0.678, 0.9606, 0.1131], ["O", 0.0956, 0.3422, 0.6534], ["Sr", 0.7066, 0.5666, 0.4552], ["O", 0.0052, 0.794, 0.7702], ["Sr", 0.0536, 0.3747, 0.2109], ["Sr", 0.554, 0.9525, 0.59], ["O", 0.5488, 0.6379, 0.4922], ["O", 0.4766, 0.2812, 0.8736], ["O", 0.5462, 0.3293, 0.4244], ["Sr", 0.6145, 0.3543, 0.599], ["N", 0.8238, 0.5886, 0.6132], ["O", 0.7987, 0.123, 0.4408], ["La", 0.3525, 0.9437, 0.3697], ["Sr", 0.9549, 0.7512, 0.9111], ["O", 0.1534, 0.2409, 0.5328], ["O", 0.2942, 0.7604, 0.8567], ["Sr", 0.0053, 0.8761, 0.4215], ["Sr", 0.787, 0.2201, 0.5276], ["Sr", 0.7129, 0.313, 0.8977], ["Sr", 0.0459, 0.2459, 0.457], ["N", 0.7345, 0.2061, 0.62], ["N", 0.2037, 0.1677, 0.2259], ["La", 0.7852, 0.3291, 0.4127], ["Sr", 0.9565, 0.5824, 0.5402], ["O", 0.7417, 0.8157, 0.4023], ["O", 0.4198, 0.2442, 0.6757], ["Sr", 0.2284, 0.8774, 0.6271], ["La", 0.5478, 0.5077, 0.6874], ["N", 0.5978, 0.3607, 0.246], ["O", 0.3513, 0.5167, 0.8807], ["Sr", 0.3756, 0.0118, 0.8642], ["Sr", 0.8978, 0.444, 0.6652], ["N", 0.8114, 0.1253, 0.7189], ["Sr", 0.2968, 0.873, 0.4984], ["O", 0.9223, 0.5429, 0.877], ["O", 0.2528, 0.4362, 0.4262], ["Sr", 0.9281, 0.7627, 0.684], ["Sr", 0.8866, 0.5219, 0.7879], ["La", 0.7972, 0.0323, 0.3597], ["O", 0.4472, 0.4741, 0.3308], ["O", 0.9886, 0.257, 0.8662], ["Sr", 0.2206, 0.2537, 0.8656], ["O", 0.919, 0.467, 0.2408], ["O", 0.795, 0.5408, 0.373], ["Sr", 0.142, 0.5854, 0.423], ["O", 0.1177, 0.5221, 0.7944], ["Sr", 0.316, 0.5068, 0.5251], ["O", 0.7095, 0.4302, 0.7182], ["O", 0.543, 0.0355, 0.5122], ["O", 0.3448, 0.1324, 0.3272], ["O", 0.0472, 0.1052, 0.3742], ["N", 0.2781, 0.3084, 0.7803], ["Sr", 0.5306, 0.8073, 0.8901], ["Sr", 0.704, 0.6811, 0.325], ["Sr", 0.7822, 0.9118, 0.2306], ["Sr", 0.3983, 0.0932, 0.2402], ["Sr", 0.4686, 0.6283, 0.4027], ["Sr", 0.221, 0.7792, 0.764], ["O", 0.5844, 0.5375, 0.8116], ["Sr", 0.0384, 0.9849, 0.5499], ["Sr", 0.1352, 0.3444, 0.3281], ["O", 0.7092, 0.2914, 0.8131], ["O", 0.6676, 0.1671, 0.3495], ["O", 0.5845, 0.01, 0.2204], ["Sr", 0.0842, 0.3337, 0.7422], ["Sr", 0.5753, 0.3403, 0.337], ["Sr", 0.3065, 0.2422, 0.3981], ["Sr", 0.4342, 0.7622, 0.2581], ["Sr", 0.6923, 0.6927, 0.5669], ["O", 0.4349, 0.9018, 0.6655], ["N", 0.1311, 0.9893, 0.8759], ["O", 0.0669, 0.008, 0.6474], ["O", 0.9332, 0.7646, 0.5012], ["O", 0.9378, 0.1658, 0.2707], ["O", 0.1058, 0.6684, 0.685], ["Sr", 0.2664, 0.6016, 0.6461], ["N", 0.7304, 0.7357, 0.8932], ["N", 0.8993, 0.7634, 0.268], ["O", 0.4622, 0.4988, 0.6045], ["O", 0.2495, 0.5043, 0.2575], ["Sr", 0.7757, 0.7707, 0.7999], ["La", 0.5157, 0.306, 0.7883], ["O", 0.2807, 0.0359, 0.5613], ["Sr", 0.0036, 0.6185, 0.3169], ["La", 0.5555, 0.5144, 0.8998], ["O", 0.3817, 0.0494, 0.7735], ["O", 0.4011, 0.6021, 0.7132], ["O", 0.701, 0.3908, 0.519], ["Sr", 0.1028, 0.991, 0.2999], ["O", 0.9742, 0.4219, 0.4797], ["O", 0.9894, 0.4127, 0.3652], ["O", 0.2489, 0.6984, 0.5638], ["La", 0.1318, 0.5416, 0.8775], ["Sr", 0.6353, 0.8928, 0.4728], ["O", 0.7116, 0.733, 0.7074], ["O", 0.1255, 0.7753, 0.3838], ["O", 0.2692, 0.0313, 0.4393], ["Sr", 0.5926, 0.8574, 0.7166], ["Sr", 0.2564, 0.2467, 0.6147], ["O", 0.395, 0.7928, 0.4269], ["La", 0.422, 0.4393, 0.2456], ["Sr", 0.4522, 0.1967, 0.497], ["La", 0.8982, 0.1194, 0.642], ["N", 0.6167, 0.0592, 0.8935], ["Sr", 0.2122, 0.0907, 0.731], ["La", 0.3901, 0.5718, 0.7948], ["O", 0.6497, 0.8676, 0.305], ["O", 0.6034, 0.6529, 0.2276], ["Sr", 0.5751, 0.1485, 0.6997], ["La", 0.7891, 0.5686, 0.2153], ["Sr", 0.7515, 0.2298, 0.2676], ["O", 0.7706, 0.9479, 0.5683], ["O", 0.5886, 0.8308, 0.8022], ["N", 0.2746, 0.8559, 0.2858], ["Sr", 0.7546, 0.1043, 0.8139], ["H", 0.1115, 0.1638, 0.2361], ["H", 0.1872, 0.1433, 0.1901], ["H", 0.21, 0.7923, 0.2585], ["H", 0.5901, 0.0238, 0.186], ["H", 0.6665, 0.0628, 0.9253], ["H", 0.0684, 0.0086, 0.8983], ["H", 0.9414, 0.2029, 0.8947], ["H", 0.0776, 0.9559, 0.8438]]}, "definitions": "The barrier for holes is the channel's valence edge less the insulator's, and that for electrons is the insulator's conduction edge less the channel's. By our own rule, the glass's valence edge passes over one filled level for every 20 anions, which in oxides usually puts it 0.2 to 0.7 eV under the highest, and with nitrogen can put it further. Its conduction edge passes over up to as many empty levels that are spread over fewer than ten atoms.", "notes_on_the_results": {"caveats": ["Half or more of this design's stacks partly crystallised, so its mean barriers aren't those of a wholly amorphous insulator."], "why_null": "Most of this design's stacks have no gap, so charge can cross their interfaces and pin the line-up. The mean barriers are left null, as are those of each stack with no gap."}, "run_times": ["r²SCAN and HSE06 on the channel in our DFT code, 2 runs (3 to 12 atoms): 8 to 30 s each on 16 vCPUs (AMD EPYC, Intel Xeon).", "melt, quench and vibrations of the glass with PET-MAD, 6 runs (100 atoms): 963 to 1,903 s each on 4 vCPUs (AMD EPYC, Intel Xeon).", "r²SCAN relaxation of the glass in our DFT code, 6 runs (100 atoms): 380 to 931 s each on 16 vCPUs (AMD EPYC, Intel Xeon).", "levels of the glass in our DFT code, once with HSE06 and twice with dielectric-dependent PBE0, 6 runs (100 atoms): 345 to 885 s each on 16 vCPUs (AMD EPYC, Intel Xeon).", "melt and quench of the film with PET-MAD, 16 runs (122 atoms): 843 to 2,478 s each on 4 vCPUs (AMD EPYC, Intel Xeon).", "relaxation of the sheet on the film with PET-MAD and D3, 16 runs (158 atoms): 174 to 564 s each on 4 vCPUs (AMD EPYC, Intel Xeon).", "r²SCAN+rVV10 relaxation of the stack in our DFT code, 16 runs (158 atoms): 90 to 187 s each on 16 vCPUs (AMD EPYC, Intel Xeon)."]}